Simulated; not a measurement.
{"formula": "Ca3Pt4Si2", "space_group": "C2/m", "property": "orbital make-up of the electronic states", "method": {"name": "r²SCAN, with Löwdin's projections of the states", "program": "our DFT code", "known_error": "In our tests on 61 crystals, our DFT code and VASP agreed within 0.05 eV on a centre and 1 point on a share nine times in ten, but another choice of orbitals often changes a share by 10 to 60% of itself, and typically moves a centre by 0.1 eV, or by 0.3 for an early metal's d and 0.7 for a metal's p."}, "notes": ["Our DFT code projects the states on free atoms' orbitals, made orthogonal by Löwdin's method, and our own script averages over energy, so counts and shares are approximate.", "A shell's centre is the mean energy of the middle 80% of its filled states, over all its element's atoms, and its marks are the means around their 10% and 90% points. Its count includes its share of the bonds, so a formally empty shell has one too.", "Energies are from the Fermi level, and states are counted down to −12 eV, or −17 for Si 3p. A shell may have gaps between its marks, so its centre is a mean and needn't be a level. Weight in a distant band can pull a mark far out, and the centre too.", "Densities of states are of both spins, and are converged to about 5%, except beside narrow peaks and in dips. Those at the Fermi level are averaged over about 0.1 eV, so beside a steep edge they take in its tail.", "The rest of the states lies in shells that aren't named, such as most elements' outer s, or in no orbital, as between the atoms. Most metals' empty p shells aren't projected on, so their neighbours' counts and shares take in part of that weight.", "The empty d shell of Ca is projected on for the shares, and not for the counts.", "The d shell of Ca is wide enough to take in part of the neighbours' states, so its weight at the Fermi level can be too high.", "These states are calculated without spin–orbit coupling, which would split Pt 5d."], "structure": {"cell": {"a": 10.622, "b": 4.241, "c": 8.386, "beta": 108.83}, "sites": [["Ca", "2a", 0, 0, 0], ["Ca", "4i", 0.3751, 0, 0.3026], ["Pt", "4i", 0.1096, 0, 0.4248], ["Pt", "4i", 0.2791, 0, 0.9144], ["Si", "4i", 0.3265, 0, 0.6615]], "relaxed_in": "r²SCAN", "starting_structure": "a calculated one from the Alexandria database"}, "values": {"filled_shells": {"Pt 5d": {"electrons_per_atom": 9.2, "centre_eV": -3.44, "lower_mark_eV": -5.0, "upper_mark_eV": -1.8}, "Si 3p": {"electrons_per_atom": 3.0, "centre_eV": -3.81, "lower_mark_eV": -6.0, "upper_mark_eV": -0.4}}, "states_at_the_fermi_level_per_eV_per_atom": 0.49, "mean_states_per_eV_per_atom_in_ranges_from_the_fermi_level": {"−1.5 to 0 eV": 0.4, "−0.3 to 0 eV": 0.54, "0 to 0.3 eV": 0.42, "0 to 1.5 eV": 0.43}, "shares_at_the_fermi_level_percent": {"Si 3p": 32, "Pt 5d": 24, "Ca 3d": 20, "the rest": 24}, "states_at_the_fermi_level_per_eV_per_atom_of_its_element": {"Ca 3d": 0.29, "Pt 5d": 0.27, "Si 3p": 0.7}}, "ground_state": {"method": "r²SCAN", "program": "our DFT code", "energy_above_hull_meV_per_atom": 69, "magnetic_order": "none"}, "notes_on_the_results": {"notes": ["Within 1.5 eV of the Fermi level the density of states, per eV and atom and averaged over about 0.1 eV, is highest (0.56) at −0.15 eV. Within 1.5 eV of the Fermi level it is lowest (0.32) at −1.35 eV."]}, "run_times": {"this_property": ["Our DFT code, r²SCAN single point with density of states, 2 runs (9 atoms, 405 k-points, 2,601-point k-mesh for the density of states): 65 to 75 s each on 16 vCPUs (Intel Xeon).", "Of these, the runs added for the analysis of the shells (methods run: r²SCAN) used 20 vCPU-minutes.", "Of these, the runs added for the analysis of the Fermi level (methods run: r²SCAN) used 17 vCPU-minutes.", "A calculation may also rest on runs that weren't added for it."]}}